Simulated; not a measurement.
{"formula": "Ba3Sc2TeO9", "space_group": "P6_3mc", "property": "lattice thermal conductivity", "of": {"temperature_K": 600}, "method": {"name": "the phonons' Boltzmann equation with three-phonon, four-phonon and isotope scattering, and wave-like tunnelling between branches, on forces from r²SCAN", "program": "The DFT code, phono3py 4.13 and FourPhonon 1.3, with our own scripts for the force constants", "known_error": "In our test of r²SCAN near 300 K on 7 crystals with such strongly damped phonons, it was typically a factor of 1.4 from the measured value, and mostly too low."}, "notes": ["The crystal is taken as perfectly ordered, and any mixing of its elements on one kind of site, as in a solid solution, would usually lower the conductivity, and greatly if their masses differ widely.", "The conductivity is a mean over directions, for the perfect lattice as it is at 0 K, whether or not that survives to this temperature.", "The force constants were fitted to the forces in 48 randomly displaced supercells, with Born charges found by perturbation theory with r²SCAN.", "The strongest bonds set the cubic forces' share, which says little of a loosely held atom.", "The carriers' medians are weighted by the heat that each mode carries, and that of the free path needn't be the product of the other two. These medians follow whichever modes still carry the heat, so more scattering can raise them.", "Branches are counted from the lowest at each wavevector.", "The phonons' mesh has 147 wavevectors, and a listed mode's share of the heat is that of all its equivalent wavevectors together. The modes nearest Γ also stand for the longer waves that the mesh misses, so their shares, and those of the lowest frequencies, depend on the mesh. The four-phonon rates are sampled at random, so the lifetime and share of a mode that is scattered mostly that way can be far off.", "Tunnelling between branches is in the conductivity, and is left out of the shares of the heat and of the medians.", "An element's sites are numbered in the order in which the structure lists them.", "Wavevectors q are in the reciprocal axes of the conventional cell.", "The values leave out spin–orbit coupling.", "The remaining notes are on the crystal's structure and ground state.", "The gap in r²SCAN is typically 20 to 30% too narrow, by our tests."], "caution": "Some of these results are doubtful; see the notes after them.", "values": {"conductivity_W_per_m_K": 1.4, "conductivity_by_axis_W_per_m_K": {"a": 1.5, "b": 1.5, "c": 1.2}, "isotopically_pure_conductivity_W_per_m_K": 1.4, "conductivity_in_100_nm_grains_W_per_m_K": 1.3, "conductivity_by_axis_within_one_100_nm_grain_W_per_m_K": {"a": 1.5, "b": 1.5, "c": 1.1}, "frequency_below_which_heat_is_carried_in_100_nm_grains_cm-1": {"50%": 62, "90%": 346}, "percent_of_heat_by_the_lowest_three_branches_in_100_nm_grains": 38, "lattice_thermal_diffusivity_mm2_per_s": 0.53, "isochoric_heat_capacity_MJ_per_m3_K": 2.66, "heat_carriers": {"median_free_path_nm": 3.6, "median_speed_km_per_s": 2.8, "median_lifetime_ps": 1.7, "percent_of_heat_capacity_that_carries_half_the_heat": 1.0}, "frequency_below_which_heat_is_carried_cm-1": {"50%": 60, "90%": 325}, "percent_of_heat_by_frequency_cm-1": {"0 to 50": 31, "50 to 100": 31, "100 to 150": 11, "150 to 200": 4, "200 to 250": 5, "250 to 300": 6, "300 to 350": 3, "350 to 400": 2, "400 to 450": 3, "over 450": 4}, "percent_of_heat_by_branch": {"1": 10, "2": 17, "3": 12, "4": 3, "5": 14, "6": 0, "7 to 90": 44}, "modes_that_carry_the_most_heat": [{"branch": 3, "at": "q = (1/7, 0, 0)", "equivalent_wavevectors": 6, "frequency_cm-1": 53, "speed_km_per_s": 5.1, "lifetime_ps": 3.9, "percent_of_heat": 10.5}, {"branch": 5, "at": "q = (0, 0, 1/3)", "equivalent_wavevectors": 2, "frequency_cm-1": 45, "speed_km_per_s": 5.3, "lifetime_ps": 9.1, "percent_of_heat": 8.0}, {"branch": 2, "at": "q = (1/7, 0, 1/3)", "equivalent_wavevectors": 12, "frequency_cm-1": 40, "speed_km_per_s": 2.9, "lifetime_ps": 4.4, "percent_of_heat": 6.4}, {"branch": 5, "at": "q = (1/7, 0, 1/3)", "equivalent_wavevectors": 12, "frequency_cm-1": 61, "speed_km_per_s": 4.2, "lifetime_ps": 1.8, "percent_of_heat": 5.3}, {"branch": 2, "at": "q = (1/7, 0, 0)", "equivalent_wavevectors": 6, "frequency_cm-1": 31, "speed_km_per_s": 3.0, "lifetime_ps": 5.4, "percent_of_heat": 5.1}, {"branch": 1, "at": "q = (1/7, 0, 1/3)", "equivalent_wavevectors": 12, "frequency_cm-1": 36, "speed_km_per_s": 2.9, "lifetime_ps": 2.4, "percent_of_heat": 3.4}, {"branch": 1, "at": "q = (1/7, 0, 0)", "equivalent_wavevectors": 6, "frequency_cm-1": 24, "speed_km_per_s": 2.8, "lifetime_ps": 3.7, "percent_of_heat": 3.0}, {"branch": 2, "at": "q = (1/7, 1/7, 1/3)", "equivalent_wavevectors": 12, "frequency_cm-1": 54, "speed_km_per_s": 2.4, "lifetime_ps": 1.7, "percent_of_heat": 1.4}], "heat_capacity_weighted_anharmonic_linewidth_percent_of_frequency": 7.1, "that_linewidth_without_four_phonon_scattering_percent": 4.7, "cubic_forces_at_classical_thermal_displacements_percent_of_harmonic": 21, "four_phonon_percent_of_heat_carrying_phonons_scattering": 25, "tunnelling_percent_of_conductivity": 48}, "structure": {"cell": {"a": 5.89, "c": 14.598}, "sites": [["Ba", "2a", 0, 0, 0], ["Ba", "2b", "1/3", "2/3", 0.1515], ["Ba", "2b", "1/3", "2/3", 0.836], ["Sc", "2a", 0, 0, 0.2405], ["Sc", "2b", "1/3", "2/3", 0.5986], ["Te", "2b", "1/3", "2/3", 0.4018], ["O", "6c", 0.1631, 0.8369, 0.6629], ["O", "6c", 0.1765, 0.8235, 0.3286], ["O", "6c", 0.4838, 0.5162, 0.4839]], "relaxed_in": "r²SCAN", "starting_structure": "a guess, made by putting other elements into another crystal's structure, and relaxing or resizing it with learned potentials"}, "ground_state": {"method": "r²SCAN", "program": "dft", "energy_above_hull_meV_per_atom": 0, "magnetic_order": "none"}, "notes_on_the_results": {"notes": ["The conductivity would be 21% higher without four-phonon scattering, and 1% lower in the relaxation-time approximation.", "Our own correction for the longest sound waves, which phono3py's mesh samples poorly, gives 9% of the conductivity.", "The grains' walls are taken to scatter every phonon. The conductivity in grains includes 0.68 W/(m K) of tunnelling, which was calculated again with the walls' scattering added to the modes' widths. The values by axis within one grain include tunnelling.", "Tunnelling isn't calculated again for the mean values without four-phonon scattering and with one isotope of each element, but is held at 0.68 W/(m K).", "By the fitted force constants, the lowest optical mode at Γ is 41 cm⁻¹, moving the atoms mostly perpendicular to c, with 100% of its kinetic energy on O (62% on O1 and 21% on O2); and the lowest mode of the waves that double the cell, at A, is 30 cm⁻¹, moving the atoms mostly perpendicular to c, with 53% of its kinetic energy on Ba (21% on Ba2 and 19% on Ba3), 20% on O, 16% on Te and 11% on Sc. Under 40 cm⁻¹ the fit can be off by tens of cm⁻¹, and can hide a weak instability. A mode can be low because its atoms are heavy, so these shares needn't show which atom is held most loosely.", "At 600 K its phonons are strongly damped. Heat then also shifts their frequencies, which is left out, and can change the value by a third or more.", "A separate calculation of its harmonic spectrum, by frozen waves, found no imaginary mode at its own wavevectors."]}, "run_times": {"this_property": ["Drawing of randomly displaced supercells: 3 s on 4 vCPUs (AMD EPYC).", "r²SCAN single point, 52 runs: from 9 s (90 atoms, 4 k-points) to 46 s (150 atoms, 6 k-points) on 16 vCPUs (AMD EPYC), summing to 19 min.", "r²SCAN DFPT permittivity and Born charges with their ground state (30 atoms, 32 k-points, further k-points of its own for the field's response): 28 s on 16 vCPUs (AMD EPYC).", "phono3py and FourPhonon, phonon Boltzmann transport with three-phonon scattering and randomly sampled four-phonon processes, after a fit of force constants to given forces (30 atoms, 147 three-phonon q-points): 4.0 min on 16 vCPUs (AMD EPYC).", "Together these used 6.3 vCPU-hours."]}}